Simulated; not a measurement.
{"formula": "YSn3", "space_group": "Cmcm", "property": "Mössbauer parameters", "of": {"nucleus": "119Sn"}, "method": {"name": "r²SCAN", "program": "dft", "known_error": "In our tests its isomer shifts missed 27 measured ones by 0.12 mm/s on average, and its splittings were typically a quarter off, and too large for tin(II)."}, "notes": ["The parameters are for atoms at rest. Velocities are for the γ ray of 23.87 keV. The splitting has the sign of eQVzz, for the excited level's tabulated quadrupole moment Q of −132 mb (Stone, IAEA, INDC(NDS)-0833, 2021). A site's number counts its element's sites in the structure's order.", "The isomer shift is against CaSnO₃ or SnO₂, from the density at the nucleus by a straight line that is fitted to the measured shifts of 27 sites. How well it ranks similar crystals hasn't been tested.", "Spin–orbit coupling is left out, which can move the gradients at and beside Sn. In our tests it moved some heavy elements' by next to nothing, and Bi's in Bi₂Se₃ by over half.", "Where the asymmetry is near 1, the signs and Vzz's axis say little.", "The remaining notes are on the crystal's structure and ground state.", "r²SCAN puts grey tin, the reference for Sn, about 0.1 eV per atom too far below white tin, the metal (against the real difference in Mehl et al., arXiv:2010.07168). So a metal's formation energy can be about 0.1 eV too high for each Sn atom, as our fit to measured intermetallics also finds, with a wide scatter. That changes its energy above the hull only where elemental Sn is a competing phase."], "structure": {"cell": {"a": 4.397, "b": 22.288, "c": 4.37}, "sites": [["Y", "4c", 0, 0.0785, 0.25], ["Sn", "4c", 0, 0.4558, 0.25], ["Sn", "4c", 0, 0.6845, 0.25], ["Sn", "4c", 0, 0.814, 0.25]], "relaxed_in": "r²SCAN", "starting_structure": "a guess, made by putting other elements into another crystal's structure, and relaxing or resizing it with learned potentials"}, "values": {"sites": {"Sn1": {"isomer_shift_mm_per_s": 2.14, "quadrupole_splitting_mm_per_s": -1.42, "Vzz_1e21_V_per_m2": 15.1, "asymmetry": 0.94, "Vzz_axis": "along b"}, "Sn2": {"isomer_shift_mm_per_s": 2.2, "quadrupole_splitting_mm_per_s": -0.98, "Vzz_1e21_V_per_m2": 10.4, "asymmetry": 0.93, "Vzz_axis": "along c"}, "Sn3": {"isomer_shift_mm_per_s": 2.22, "quadrupole_splitting_mm_per_s": -0.94, "Vzz_1e21_V_per_m2": 10.6, "asymmetry": 0.65, "Vzz_axis": "along a"}}, "mean_isomer_shift_mm_per_s": 2.19}, "ground_state": {"method": "r²SCAN", "program": "dft", "energy_above_hull_meV_per_atom": 4, "magnetic_order": "none"}, "notes_on_the_results": {"notes": ["By Löwdin's projections, Sn1's valence shell holds 1.42 s and 2.82 p electrons, of which the p orbital along the axis of Vzz holds 0.81 electrons, and the two across it 1.01 each on average; Sn2's valence shell holds 1.44 s and 2.60 p electrons, of which the p orbital along the axis of Vzz holds 0.80 electrons, and the two across it 0.90 each on average; Sn3's valence shell holds 1.45 s and 2.57 p electrons, of which the p orbital along the axis of Vzz holds 0.79 electrons, and the two across it 0.89 each on average. These counts move charge from anions to cations, so they compare only between sites with like neighbours, and to about 0.03 electron. In our tests an imbalance of under 0.2 electron followed the gradient poorly. In a few test crystals an s electron was worth about +3.6 mm/s of shift, and a p electron −0.4."]}, "run_times": {"this_property": ["r²SCAN single point with electric field gradients, 2 runs (8 atoms): 9 s (880 k-points) and 32 s (1,980 k-points) on 16 vCPUs.", "r²SCAN single point (8 atoms, 480 k-points): 47 s on 4 vCPUs (Intel Xeon).", "Together these used 14 vCPU-minutes."]}}